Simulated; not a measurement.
{"formula": "Cu2CdSiTe2S2", "space_group": "Fmm2", "property": "second-order optical susceptibility", "method": {"name": "r²SCAN perturbation theory to third order, for the electrons at low frequency with the ions held", "program": "The DFT code, with our own scripts for the figures over directions", "known_error": "The error of these figures isn't known, since our tests against measurement counted no such run."}, "notes": ["The response has local fields but no excitons, and keeps r²SCAN's own gap, which is about 0.7 eV on its k-mesh, though a mesh can miss the band edges.", "Copper's filled 3d levels lie too high in r²SCAN, which often makes the gap far too narrow, so the electrons' response may be several times too large.", "The values leave out spin–orbit coupling.", "The remaining notes are on the crystal's structure and ground state.", "r²SCAN puts Cu's and Ag's filled d levels too high, so such a compound's gap is typically 0.6 to 1.1 eV too narrow, and can close."], "caution": "Some of these results are doubtful; see the notes after them.", "values": {"powder_d_pm_per_V": null, "largest_d_with_pump_and_harmonic_polarised_alike_pm_per_V": null}, "structure": {"cell": {"a": 8.194, "b": 8.265, "c": 11.006}, "sites": [["Cu", "8b", 0.25, 0.25, 0], ["Cd", "4a", 0, 0, 0.2079], ["Si", "4a", 0, 0, 0.7114], ["Te", "8c", 0, 0.231, 0.859], ["S", "8d", 0.2143, 0, 0.5947]], "relaxed_in": "r²SCAN", "starting_structure": "a calculated one from the Open Quantum Materials Database"}, "ground_state": {"method": "r²SCAN", "program": "dft", "energy_above_hull_meV_per_atom": 77, "magnetic_order": "none"}, "notes_on_the_results": {"notes": ["This run failed a check, so its figures are only in these notes, as calculated, and aren't given as values. In r²SCAN the least direct gap is only 0.69 eV, under our limit of 0.7 eV, below which a response of third order depends strongly on the gap, and may not be converged.", "d = χ⁽²⁾/2 in pm/V, with x, y and z along a, b and c: d₃₂ = +76.8, d₃₃ = +52.9, d₃₁ = +19.7, and symmetry gives the rest.", "Kurtz and Perry's root mean square over orientations, as for a powder, is 62.9 pm/V. With the pump and its harmonic polarised alike, d reaches 101 pm/V, at θ = 49° from z and φ = 90° from x.", "The electrons' refractive index at low frequency is 2.849 for light polarised along a, 3.041 along b and 2.976 along c. Miller's ratio, the powder's d over the cube of the mean susceptibility of 7.74, is 0.136 pm/V. The run bounds its own numerical error at 0.15 pm/V in an entry of d."]}, "run_times": {"this_property": ["r²SCAN DFPT Raman tensors and χ⁽²⁾ with their ground state (8 atoms, 4×4×4 k-mesh, 7×7×7 k-mesh for the density and further k-points of its own for the field's response): 18 min on 16 vCPUs (Intel Xeon)."]}}